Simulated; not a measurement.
{"formula": "Tl2ScCl5", "space_group": "Cmcm", "property": "relaxed structure and formation energy", "method": {"name": "r²SCAN+rVV10", "program": "our DFT code"}, "notes": ["The values with spin–orbit coupling rest on a further run, with no atom moved. All the others leave it out. In our tests on six compounds, our DFT code and VASP differed by 0.01 eV per atom on average in the coupling's effect on the formation energy.", "The hull is built from a list of measured and predicted phases of these elements, in the same method. Most of those were relaxed by a learned potential and then loosely by DFT, which in a few left the potential's cell as it was.", "In our tests the cohesive energies of 22 transition metals missed by 0.4 eV per atom on average, and a compound carries its elements' errors in proportion.", "Without spin–orbit coupling, which lowers free atoms of Tl, Pb, Bi and Po, the cohesive energy is too high.", "A label such as Cl1 counts that element's sites, in the structure's order.", "Our list of phases has no other structure of this formula, so none was compared.", "The gap of a halide in r²SCAN+rVV10 is typically 25 to 35% too narrow, by our tests."], "structure": {"cell": {"a": 5.137, "b": 16.637, "c": 12.522}, "sites": [["Tl", "8f", 0, 0.139, 0.097], ["Sc", "4c", 0, 0.8397, 0.25], ["Cl", "4c", 0, 0.3244, 0.25], ["Cl", "8f", 0, 0.0563, 0.6148], ["Cl", "8f", 0, 0.2628, 0.6032]], "relaxed_in": "r²SCAN+rVV10", "before_relaxation": {"source": "a calculated one from the Alexandria database", "space_group": "Cmcm", "cell": {"a": 5.135, "b": 16.744, "c": 13.728}, "sites": [["Tl", "8f", 0, 0.1412, 0.0706], ["Sc", "4c", 0, 0.8486, 0.25], ["Cl", "4c", 0, 0.3367, 0.25], ["Cl", "8f", 0, 0.0491, 0.6234], ["Cl", "8f", 0, 0.2577, 0.6173]]}}, "values": {"formation_energy_eV_per_atom": -1.802, "energy_above_hull_meV_per_atom": 99, "cohesive_energy_eV_per_atom": 3.74, "band_gap_eV": 3.2, "gap_is_direct": false, "least_direct_gap_eV": 3.41, "density_g_per_cm3": 3.92, "volume_Å3_per_atom": 33.44, "magnetic_order": "none", "formation_energy_with_spin_orbit_eV_per_atom": -1.757, "band_gap_with_spin_orbit_eV": 3.15, "least_direct_gap_with_spin_orbit_eV": 3.32, "dimensions_of_bonding": 3, "is_polar": false, "nearest_neighbours_Å": {"Sc–Cl": 2.42, "Tl–Cl": 2.99}, "neighbours": {"Tl": "5 Cl at 2.99 to 3.26 Å [1 more Cl at 3.63 Å]", "Sc": "6 Cl (2 at 2.42, 2 at 2.51 and 2 at 2.58 Å) [ScCl₆ octahedron, angles 86 to 94°]", "Cl1": "2 Sc at 2.58 Å (169° apart)", "Cl2": "1 Sc at 2.42 Å and 2 Tl at 2.99 and 3.26 Å", "Cl3": "1 Sc at 2.51 Å and 3 Tl (2 at 3.05 and 1 at 3.25 Å)"}, "shortest_distances_of_other_pairs_Å": {"Tl–Tl": 3.83}, "lowest_mixture_of_other_formulas": [{"formula": "Tl3ScCl6", "space_group": "P4_2/m", "share_of_atoms": 0.833, "formation_energy_eV_per_atom": -1.779, "structure_is_by_analogy": true}, {"formula": "ScCl3", "space_group": "R-3", "share_of_atoms": 0.167, "formation_energy_eV_per_atom": -2.51, "structure_is_from": "the Materials Project"}], "energy_above_that_mixture_meV_per_atom": 99}, "notes_on_the_results": {"notes": ["DFT reaches this structure both by itself and after a learned potential has taken the relaxation's first steps. No distortion of lower symmetry was looked for, except any that an order of spins or orbitals brings, so the crystal may be unstable against one.", "Through its 5 Cl, Tl shares edges with 3 Tl and 1 Sc, and corners with 2 Tl (Tl–Cl–Tl 115°) and 3 Sc. Through its 6 Cl, Sc shares edges with 2 Tl, and corners with 6 Tl and 2 Sc (Sc–Cl–Sc 169°).", "The formation energy is relative to hcp Tl, hcp Sc (ferromagnetic in r²SCAN+rVV10, unlike the real metal; the moments lower that metal by about 40 meV per Sc atom) and Cl₂ molecules.", "No moments survive from a start with parallel spins.", "The band gap is indirect, from a point near k = (0.44, 1, 0) to the zone-boundary point k = (0, 1, 0). The least direct gap lies at a point near k = (0.44, 1, 0). Here k is in the reciprocal axes of the conventional cell."], "on_the_method": {"known_error": "On compounds with a large volume per atom in our tests, it missed measured formation enthalpies by 0.06 eV per atom and volumes by 1.7% on average. Its competing phases and elements may have used any of our builds. Put on one zero, their energies agreed within 0.13 meV per atom in nine of ten, but about one magnetic run in fifty ended in another state."}}, "run_times": {"relaxation_and_ground_state": ["The learned potential PET-MAD, first guess at the structure, which DFT may not use (16 atoms): 22 s on 4 vCPUs (Intel Xeon).", "Our DFT code, r²SCAN+rVV10 single point, 3 runs (16 atoms): from 10 s (12 k-points) to 45 s (24 k-points, spin-polarised) on 4 vCPUs (Intel Xeon), summing to 98 s.", "Our DFT code, r²SCAN+rVV10 relaxation, 2 runs (16 atoms): 14 s (96 k-points, 2 steps) and 17 s (24 k-points, 9 steps) on 16 vCPUs (Intel Xeon).", "Our DFT code, r²SCAN+rVV10 relaxation, 2 runs (16 atoms, 12 k-points): 26 s (4 steps) and 37 s (7 steps) on 4 vCPUs (Intel Xeon).", "Our DFT code, r²SCAN+rVV10 single point with band energies, 2 runs (16 atoms, 24 k-points): 12 s (bands at 49 k-points) and 12 s (bands at 18 k-points) on 16 vCPUs (Intel Xeon).", "Our DFT code, r²SCAN+rVV10+SOC single point with band energies (16 atoms, 12 k-points, bands at 10 k-points): 19 s on 16 vCPUs (Intel Xeon).", "Together these used 32 vCPU-minutes."]}}